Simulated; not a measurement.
{"formula": "K2Sn2O3", "space_group": "R-3m", "property": "band gap", "method": {"name": "HSE06, without phonons or spin–orbit coupling, but for the values that name the coupling", "program": "dft", "known_error": "In our tests on 31 oxides and halides of Zn, Cd, Ga, In, Ge, Sn or Sb, HSE06's gap was nearly always narrower than the measured one, by 0.55 eV on average."}, "notes": ["The change that spin–orbit coupling makes to the gap is from HSE06 made self-consistent with it."], "caution": "The crystal's structure or ground state is in some doubt; see the notes after the results.", "values": {"band_gap_eV": 1.73, "gap_type": "direct", "valence_top_at": "Γ", "conduction_bottom_at": "Γ", "least_direct_gap_eV": 1.73, "band_gap_with_spin_orbit_eV": 1.63, "least_direct_gap_with_spin_orbit_eV": 1.63}, "structure": {"cell": {"a": 6.014, "c": 14.265}, "sites": [["K", "3a", 0, 0, 0], ["K", "3b", 0, 0, 0.5], ["Sn", "6c", 0, 0, 0.2416], ["O", "9d", 0.5, 0, 0.5]], "relaxed_in": "r²SCAN", "starting_structure": "a measured one from the Crystallography Open Database"}, "ground_state": {"method": "r²SCAN", "program": "dft", "energy_above_hull_meV_per_atom": 5, "band_gap_eV": 1.36, "band_gap_with_spin_orbit_eV": 1.25, "magnetic_order": "none"}, "notes_on_the_results": {"notes": ["The remaining notes are on the crystal's structure and ground state.", "The crystal lies 5 meV per atom above another structure of this formula, one from the Materials Project in space group I2_13."]}, "run_times": {"this_property": ["HSE06 single point with band energies (7 atoms, 98 k-points, bands at 1 k-point): 12 s on 16 vCPUs (AMD EPYC).", "HSE06 single point (7 atoms, 3×3×3 k-mesh): 6 s on 16 vCPUs (AMD EPYC).", "HSE06+SOC single point (7 atoms, 3×3×3 k-mesh): 21 s on 16 vCPUs (AMD EPYC).", "Together these used 10 vCPU-minutes."]}}